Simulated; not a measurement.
{"formula": "Cd3Al2Si3O12", "space_group": "Ia-3d", "property": "lattice thermal conductivity", "of": {"temperature_K": 600}, "method": {"name": "the phonons' Boltzmann equation with three-phonon, four-phonon and isotope scattering, and wave-like tunnelling between branches, on forces from r²SCAN", "program": "The DFT code, phono3py 4.13 and FourPhonon 1.3, with our own scripts for the force constants and the isotopes' scattering", "known_error": "In our test of r²SCAN near 300 K on 44 crystals that are bonded in three dimensions, it lay typically 13% above single crystals' measured values and 50% above polycrystals', and one in ten was off by a factor of 2. Our tests used an earlier version of our scripts."}, "notes": ["The crystal is taken as perfectly ordered, and any mixing of its elements on one kind of site, as in a solid solution, would usually lower the conductivity, and greatly if their masses differ widely.", "The conductivity is a mean over directions, for the perfect lattice as it is at 0 K, whether or not that survives to this temperature.", "The force constants were fitted to the forces in 18 randomly displaced supercells, with Born charges found by perturbation theory with r²SCAN.", "The strongest bonds set the cubic forces' share, which says little of a loosely held atom.", "The carriers' medians are weighted by the heat that each mode carries, and that of the free path needn't be the product of the other two. These medians follow whichever modes still carry the heat, so more scattering can raise them.", "Branches are counted from the lowest at each wavevector.", "The phonons' mesh has 125 wavevectors, and a listed mode's share of the heat is that of all its equivalent wavevectors together. The modes nearest Γ also stand for the longer waves that the mesh misses, so their shares, and those of the lowest frequencies, depend on the mesh. The four-phonon rates are sampled at random, so the lifetime and share of a mode that is scattered mostly that way can be far off.", "Tunnelling between branches is in the conductivity, and is left out of the shares of the heat and of the medians.", "Wavevectors q are in the reciprocal axes of the conventional cell.", "The remaining notes are on the crystal's structure and ground state.", "The gap in r²SCAN is typically 20 to 30% too narrow, by our tests."], "structure": {"cell": {"a": 11.824}, "sites": [["Cd", "24c", 0.125, 0, 0.25], ["Al", "16a", 0, 0, 0], ["Si", "24d", 0.375, 0, 0.25], ["O", "96h", 0.0379, 0.0446, 0.651]], "relaxed_in": "r²SCAN", "starting_structure": "a calculated one from the Materials Project"}, "values": {"conductivity_W_per_m_K": null, "isotopically_pure_conductivity_W_per_m_K": null, "conductivity_in_100_nm_grains_W_per_m_K": 2.7, "frequency_below_which_heat_is_carried_in_100_nm_grains_cm-1": {"50%": 58, "90%": 383}, "percent_of_heat_by_the_lowest_three_branches_in_100_nm_grains": 62, "lattice_thermal_diffusivity_mm2_per_s": null, "isochoric_heat_capacity_MJ_per_m3_K": 3.56, "heat_carriers": null, "frequency_below_which_heat_is_carried_cm-1": {"50%": 56, "90%": 311}, "percent_of_heat_by_frequency_cm-1": {"0 to 50": 28, "50 to 100": 47, "100 to 150": 5, "150 to 200": 3, "200 to 250": 2, "250 to 300": 4, "300 to 350": 2, "350 to 400": 2, "400 to 450": 2, "over 450": 5}, "percent_of_heat_by_branch": {"1": 29, "2": 21, "3": 24, "4": 1, "5": 0, "6": 0, "7 to 240": 26}, "modes_that_carry_the_most_heat": [{"branch": 3, "at": "q = (1/5, 1/5, 0)", "equivalent_wavevectors": 12, "frequency_cm-1": 58, "speed_km_per_s": 6.6, "lifetime_ps": 11, "percent_of_heat": 21.1}, {"branch": 1, "at": "q = (1/5, 1/5, 0)", "equivalent_wavevectors": 12, "frequency_cm-1": 32, "speed_km_per_s": 3.8, "lifetime_ps": 20, "percent_of_heat": 12.9}, {"branch": 2, "at": "q = (1/5, 1/5, 0)", "equivalent_wavevectors": 12, "frequency_cm-1": 34, "speed_km_per_s": 4.1, "lifetime_ps": 12, "percent_of_heat": 8.7}, {"branch": 1, "at": "q = (2/5, 1/5, 1/5)", "equivalent_wavevectors": 24, "frequency_cm-1": 53, "speed_km_per_s": 3.3, "lifetime_ps": 9.4, "percent_of_heat": 6.7}, {"branch": 2, "at": "q = (2/5, 1/5, 1/5)", "equivalent_wavevectors": 24, "frequency_cm-1": 55, "speed_km_per_s": 3.4, "lifetime_ps": 6.4, "percent_of_heat": 4.9}, {"branch": 1, "at": "q = (2/5, 0, 0)", "equivalent_wavevectors": 6, "frequency_cm-1": 44, "speed_km_per_s": 3.5, "lifetime_ps": 15, "percent_of_heat": 3.3}, {"branch": 2, "at": "q = (2/5, 0, 0)", "equivalent_wavevectors": 6, "frequency_cm-1": 44, "speed_km_per_s": 3.5, "lifetime_ps": 15, "percent_of_heat": 3.3}, {"branch": 1, "at": "q = (3/5, 1/5, 0)", "equivalent_wavevectors": 24, "frequency_cm-1": 64, "speed_km_per_s": 2.6, "lifetime_ps": 6.6, "percent_of_heat": 2.7}], "heat_capacity_weighted_anharmonic_linewidth_percent_of_frequency": 3.5, "cubic_forces_at_classical_thermal_displacements_percent_of_harmonic": 18, "four_phonon_percent_of_heat_carrying_phonons_scattering": null, "tunnelling_percent_of_conductivity": null}, "ground_state": {"method": "r²SCAN", "program": "dft", "energy_above_hull_meV_per_atom": 0, "magnetic_order": "none"}, "notes_on_the_results": {"notes": ["The isotopes' scattering is by Tamura's formula, with each atom's density of modes from our own sum over 4,166 wavevectors, in place of phono3py's widths.", "The bulk crystal's conductivity isn't settled, since in the relaxation-time approximation it changes by 17% between a coarser mesh of phonons and this one. That goes for the figures that rest on it too, and the value in grains and the shares of the heat are only rough.", "The conductivity would be 13% higher without four-phonon scattering, and unchanged in the relaxation-time approximation.", "Our own correction for the longest sound waves, which phono3py's mesh samples poorly, gives 12% of the conductivity.", "The grains' walls are taken to scatter every phonon. The conductivity in grains includes 1.4 W/(m K) of tunnelling, which was calculated again with the walls' scattering added to the modes' widths.", "Tunnelling isn't calculated again for the mean values without four-phonon scattering and with one isotope of each element, but is held at 1.4 W/(m K).", "By the fitted force constants, the lowest optical mode at Γ is 87 cm⁻¹, with 92% of its kinetic energy on Cd; and the lowest mode of the waves that double the cell, at N, is 69 cm⁻¹, moving the atoms mostly across the wavevector, with 76% of its kinetic energy on Cd and 14% on O. A mode can be low because its atoms are heavy, so these shares needn't show which atom is held most loosely.", "A separate calculation of its harmonic spectrum, by frozen waves, found no imaginary mode at its own wavevectors."]}, "run_times": {"this_property": ["Drawing of randomly displaced supercells: 5 s on 4 vCPUs (AMD EPYC).", "r²SCAN single point, 22 runs: from 19 s (240 atoms, 2 k-points) to 3.8 min (400 atoms, 2 k-points) on 16 vCPUs, summing to 20 min.", "r²SCAN DFPT permittivity and Born charges with their ground state (80 atoms, 3×3×3 k-mesh, further k-points of its own for the field's response): 41 s on 16 vCPUs (Intel Xeon).", "phono3py and FourPhonon, phonon Boltzmann transport with three-phonon scattering and randomly sampled four-phonon processes, after a fit of force constants to given forces (80 atoms, 125 three-phonon q-points): 11 min on 32 vCPUs (AMD EPYC).", "Together these used 11 vCPU-hours."]}}